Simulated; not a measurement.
{"formula": "CeAg2Si2", "space_group": "I4/mmm", "property": "relaxed structure and formation energy", "method": {"name": "r²SCAN", "program": "dft", "known_error": "On alloys and other crystals with few anions or none in our tests, it missed measured formation enthalpies by 0.05 eV per atom and volumes by 1.5% on average."}, "notes": ["The hull is built from a list of measured and predicted phases of these elements, in the same method. Most of those were relaxed by a learned potential and then loosely by DFT, which in a few left the potential's cell as it was.", "In our tests the cohesive energies of 22 transition metals missed by 0.4 eV per atom on average, and a compound carries its elements' errors in proportion.", "The states at the Fermi level are averaged over about 0.1 eV.", "The formation energy is relative to fcc Ce, fcc Ag and diamond Si.", "Our list of phases has no other structure of this formula, so none was compared.", "r²SCAN leaves the 4f electron of trivalent Ce at the Fermi level, which can make an insulator a metal. A partly filled 4f shell has several states in r²SCAN, and a calculation can end in one that is up to 0.1 eV per atom above the lowest.", "r²SCAN can give a metal moments that are too large, or that the real one lacks, and can choose the wrong order.", "The moment on Ce is the spin alone, without the orbital moment, which opposes the spin and is usually larger."], "caution": "Some of these results are doubtful; see the notes after them.", "structure": {"cell": {"a": 4.239, "c": 10.719}, "sites": [["Ce", "2a", 0, 0, 0], ["Ag", "4d", 0, 0.5, 0.25], ["Si", "4e", 0, 0, 0.3915]], "relaxed_in": "r²SCAN", "before_relaxation": {"source": "a measured one from the Crystallography Open Database", "space_group": "I4/mmm", "cell": {"a": 4.247, "c": 10.64}, "sites": [["Ce", "2a", 0, 0, 0], ["Ag", "4d", 0, 0.5, 0.25], ["Si", "4e", 0, 0, 0.378]]}}, "values": {"formation_energy_eV_per_atom": -0.452, "energy_above_hull_meV_per_atom": 0, "cohesive_energy_eV_per_atom": 4.26, "band_gap_eV": 0.0, "states_at_fermi_level_per_eV_per_atom": 0.28, "unenhanced_sommerfeld_coefficient_mJ_per_K2_per_mol_of_atoms": 0.67, "density_g_per_cm3": 7.1, "volume_Å3_per_atom": 19.26, "magnetic_order": "antiferromagnetic", "kind_of_order_is_decided_in_this_method": false, "net_moment_μB_per_formula_unit": 0.0, "dimensions_of_bonding": 3, "is_polar": false, "nearest_neighbours_Å": {"Si–Si": 2.33, "Ag–Si": 2.61, "Ce–Si": 3.22}, "neighbours": {"Ce": "8 Si at 3.22 Å and 8 Ag at 3.42 Å", "Ag": "4 Si at 2.61 Å, 4 Ag at 3.00 Å and 4 Ce at 3.42 Å", "Si": "1 Si at 2.33 Å, 4 Ag at 2.61 Å and 4 Ce at 3.22 Å"}, "lowest_mixture_of_other_formulas": [{"formula": "CeAgSi2", "space_group": "Cmcm", "share_of_atoms": 0.8, "formation_energy_eV_per_atom": -0.546, "structure_is_from": "the Materials Project"}, {"formula": "Ag", "share_of_atoms": 0.2}], "energy_above_that_mixture_meV_per_atom": -16}, "measured": ["Measured at an unlisted temperature: a = 4.247 Å and c = 10.640 Å (Mayer et al., Journal of the Less Common Metals, 1973; COD 1509775). The relaxed volume is 0.4% larger. In the measured cell, the relaxed fractional coordinates put every atom within 0.15 Å of its measured place. One Si atom's nearest Si in the measured crystal lies at 2.60 Å, and in the relaxed one those two lie 2.33 Å apart. One Ag atom's 4 nearest Si in the measured crystal lie at a mean of 2.52 Å, and in the relaxed one the same atoms lie at a mean of 2.61 Å. Either the calculation or the measurement may be at fault, since published coordinates are often much less sure than the cell.", "The measured magnetic order is antiferromagnetic, in a spin-density wave or a square wave, at low temperature (quoted by Scheerer et al., arXiv:1711.02965, 2017).", "The measured Néel temperature is 8.6 K, by resistivity, on a single crystal (Scheerer et al., arXiv:1711.02965, 2017).", "The measured direction of the moments is along a (quoted by Scheerer et al., arXiv:1711.02965, 2017).", "A real order can be non-collinear, or repeat over a longer distance than any of the few arrangements that are calculated.", "Measured: volume 19.19 Å³/atom (diffraction)."], "notes_on_the_results": {"notes": ["DFT reaches this structure both by itself and after a learned potential has taken the relaxation's first steps. No distortion of lower symmetry was looked for, except any that an order of spins or orbitals brings, so the crystal may be unstable against one.", "The relaxed crystal is itself among the listed phases, one from the Materials Project, and the Materials Project or the COD lists a sample in its space group.", "The magnetic order is undecided, since the states that were compared may fill their orbitals differently.", "Its electrons could fill whole bands, but these overlap the next by at least 0.91 eV."]}, "run_times": {"relaxation_and_ground_state": ["r²SCAN single point, 9 runs: from 14 s (5 atoms, 512 k-points, light settings) to 2.5 min (10 atoms, 256 k-points, spin-polarised, light settings) on 4 vCPUs (AMD EPYC), summing to 7.5 min.", "r²SCAN single point, 4 runs (spin-polarised): from 37 s (10 atoms, 288 k-points, light settings) to 7.3 min (10 atoms, 576 k-points) on 16 vCPUs (AMD EPYC), summing to 12 min.", "r²SCAN relaxation, 2 runs (5 atoms, spin-polarised): 31 s (147 k-points, 5 steps) and 1.7 min (400 k-points, 6 steps) on 4 vCPUs (AMD EPYC).", "r²SCAN relaxation, 3 runs (spin-polarised): from 62 s (5 atoms, 864 k-points, 6 steps) to 5.2 min (20 atoms, 288 k-points, 4 steps) on 16 vCPUs (AMD EPYC), summing to 7.3 min.", "r²SCAN single point with band energies, 2 runs (10 atoms, 576 k-points, bands at 179 k-points, spin-polarised): 1.7 to 7.0 min each on 16 vCPUs (AMD EPYC).", "Together these used 8.1 vCPU-hours."]}}